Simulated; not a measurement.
{"formula": "Sr3SnN", "space_group": "Pm-3m", "property": "Mössbauer parameters", "of": {"nucleus": "119Sn"}, "method": {"name": "r²SCAN+rVV10", "program": "dft", "known_error": "In our tests its isomer shifts missed 27 measured ones by 0.12 mm/s on average, and its splittings were typically a quarter off, and too large for tin(II)."}, "notes": ["The parameters are for atoms at rest. Velocities are for the γ ray of 23.87 keV.", "The hyperfine field rests on the calculated magnetic order, leaves out its orbital and dipolar parts, and isn't given as a value. At Sb in Pd₂MnSb it was 15% too large (Phys. Rev. C 13, OSTI 7362589).", "The isomer shift is against CaSnO₃ or SnO₂, from the density at the nucleus by a straight line that is fitted to the measured shifts of 27 sites. How well it ranks similar crystals hasn't been tested.", "The values leave out spin–orbit coupling."], "caution": "The crystal's structure or ground state is in some doubt; see the notes after the results.", "structure": {"cell": {"a": 5.212}, "sites": [["Sr", "3c", 0, 0.5, 0.5], ["Sn", "1a", 0, 0, 0], ["N", "1b", 0.5, 0.5, 0.5]], "relaxed_in": "r²SCAN+rVV10", "starting_structure": "a calculated one, made by putting other elements into a structure from the Materials Project or the Crystallography Open Database and relaxing it with the learned potential PET-OMat"}, "values": {"sites": {"Sn": {"isomer_shift_mm_per_s": 1.94, "quadrupole_splitting_mm_per_s": 0, "contact_hyperfine_field_T": null}}}, "ground_state": {"method": "r²SCAN+rVV10", "program": "dft", "energy_above_hull_meV_per_atom": 10, "magnetic_order": "ferromagnetic", "kind_of_order_is_decided_in_this_method": false}, "notes_on_the_results": {"notes": ["At Sn the calculation gives a contact hyperfine field of −4.3 T, counted as positive along the crystal's net spin moment.", "By Löwdin's projections, Sn's valence shell holds 1.34 s and 3.10 p electrons. These counts move charge from anions to cations, so they compare only between sites with like neighbours, and to about 0.03 electron. In a few test crystals an s electron was worth about +3.6 mm/s of shift, and a p electron −0.4.", "The remaining notes are on the crystal's structure and ground state.", "The magnetic order is undecided, since the lowest states are too close to rank with confidence. DFT often gives a metal weak moments that the real one lacks, so this one's may not be real.", "The moments vanish in a run with spin–orbit coupling, so the magnetic order that is given may exist only without it."]}, "run_times": {"this_property": ["r²SCAN+rVV10 single point with electric field gradients (5 atoms, 2,916 k-points, spin-polarised): 17 s on 16 vCPUs (AMD EPYC).", "r²SCAN+rVV10 single point with electric field gradients (5 atoms, 1,372 k-points, spin-polarised): 31 s on 4 vCPUs (AMD EPYC).", "r²SCAN+rVV10 single point (5 atoms, 686 k-points, spin-polarised): 33 s on 4 vCPUs (AMD EPYC).", "Together these used 8.8 vCPU-minutes."]}}